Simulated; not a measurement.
{"material": "amorphous Nd₀.₉In₀.₁O₁.₅ on Ge", "family": "amorphous insulators on silicon, germanium and other cubic channels", "design": {"channel": "Ge", "host": "Nd", "guest": "In", "share": 0.1, "nitrogen": 0}, "what": "one periodic stack of amorphous Nd₀.₉In₀.₁O₁.₅ and Ge(001), with two interfaces", "formula": "In5Nd43Ge88O88", "method": "A stack is periodic, with two abrupt interfaces on Ge(001), and has no native oxide, interlayer, hydrogen or fixed charge. The insulator has just enough extra anions to take the electrons of the faces' cut bonds. The insulator was melted and quenched between the faces by the learned potential PET-MAD, with every mass set to 25 u, under restraints that keep the channel whole, its back bonds free of anions, the anions apart and the film unpolarised. Then r²SCAN relaxed it for up to about eight steps at one k-point, with the channel's inner planes held, and lined up the two sides by the potentials at their atoms. The insulator's edges are medians over 6 cells of the glass alone, which PET-MAD quenched and r²SCAN relaxed. They are from PBE0 with 1/ε∞ of exact exchange, in one snapshot of PET-MAD's zero-point and 300 K vibrations. The channel's edges are HSE06's at r²SCAN's lattice, with the valence edge raised as spin–orbit coupling raises r²SCAN's. The code is our DFT code, but for the channel's lattice and spin–orbit shift and the glass's ε∞, which are VASP's.", "check_against_measurements": {"summary": "This method failed its check, against internal photoemission from one group on 12 channels and photoemission from seven groups on silicon. Between channels, a change in the insulator's conduction edge over the channel's valence edge was 0.68 eV off (root mean square), where 0.5 was allowed and predicting no change gives 0.70. A change of insulator was 0.69 eV off for electrons, against 0.64, and 0.87 for holes, against 0.92. Without silica, both were about twice as far off as predicting no change. Against internal photoemission, the conduction edges of insulators other than silica lay 0.5 eV too low on silicon, on average, and 0.5 eV too high on germanium. Barriers for holes were 0.7 eV too high on average, and Al₂O₃'s and HfO₂'s on silicon 0.9 to 2.3 eV too high. Nine of the alloy channels weren't compared, SiGe among them. The channel's gap, which the barrier for electrons subtracts, is unchecked, as are the density, the permittivity and the bonds.", "properties": {}}, "known_limit": "Where our DFT code holds a lanthanide's 4f shell in the core, it uses pslibrary's PAW files with an added f projector. That projector was set by agreement with VASP, so a repeat in VASP isn't wholly independent.", "caveats": ["The potential feels no long-range field, and it sets where the ions near the interface end up, and so the interface's dipole. Melting eight pairs again in r²SCAN moved their mean barriers by up to 0.7 eV, and the standard errors leave that out.", "A stack has a gap if r²SCAN gives it over 0.3 eV at its one k-point. The others are averaged in, and the mean is unsound if they are the majority.", "The learned potential treated Nd as La. DFT has Nd with its 4f shell in the core, so the edges leave out any 4f levels.", "By our own rule, a cell is partly crystallised if its cations' strongest Bragg peak is over half a perfect crystal's. Glassy ones have 0.15 to 0.4 of it, and some lie between.", "The hybrid's gaps of these glasses can miss those of real films by about 2 eV either way. Silica's is 9.9 eV against a measured 8.9 (Afanas'ev and Stesmans, 2000)."], "this_stack": {"electron_barrier_ev": 2.056, "hole_barrier_ev": 1.878, "r2scan_gap_at_one_k_point_ev": 0.928}, "mean_of_all_stacks": {"electron_barrier_ev": 2.263, "hole_barrier_ev": 1.672, "percent_with_a_gap": 80.0}, "partly_crystallised": false, "strongest_bragg_peak_of_the_cations": 0.285, "mean_atom_of_the_channel_faces": {"bonds_to_insulator_anions": 2.062, "bonds_to_insulator_cations": 0.0, "bonds_along_the_face": 0.0, "share_with_under_four_bonds": 0.0}, "largest_force_left_ev_angstrom": 0.764, "quench_ps": 14.1, "structure_from_learned_potential": {"lattice_angstrom": [[11.361, 0.0, 0.0], [0.0, 11.361, 0.0], [0.0, 0.0, 34.201]], "sites_fractional": [["Ge", 0.9866, 0.9745, 0.421], ["Ge", 0.2596, 0.2677, 0.4116], ["Ge", 0.0271, 0.5238, 0.422], ["Ge", 0.2329, 0.7382, 0.4139], ["Ge", 0.5324, 0.0176, 0.4152], ["Ge", 0.7405, 0.238, 0.4092], ["Ge", 0.4788, 0.4783, 0.4086], ["Ge", 0.772, 0.7732, 0.4133], ["Ge", 0.1216, 0.3851, 0.3743], ["Ge", 0.3761, 0.1199, 0.3752], ["Ge", 0.1184, 0.8736, 0.3743], ["Ge", 0.3708, 0.628, 0.3722], ["Ge", 0.6241, 0.3715, 0.3694], ["Ge", 0.885, 0.118, 0.3758], ["Ge", 0.6325, 0.878, 0.3718], ["Ge", 0.8824, 0.6235, 0.3767], ["Ge", 0.0012, 0.2508, 0.334], ["Ge", 0.2479, 0.9974, 0.3336], ["Ge", 0.9987, 0.7479, 0.3324], ["Ge", 0.2489, 0.5013, 0.3314], ["Ge", 0.4957, 0.2458, 0.3313], ["Ge", 0.7561, 0.0041, 0.3318], ["Ge", 0.5016, 0.7517, 0.3326], ["Ge", 0.7535, 0.5035, 0.3331], ["Ge", 0.125, 0.125, 0.2907], ["Ge", 0.375, 0.375, 0.2907], ["Ge", 0.125, 0.625, 0.2907], ["Ge", 0.375, 0.875, 0.2907], ["Ge", 0.625, 0.125, 0.2907], ["Ge", 0.875, 0.375, 0.2907], ["Ge", 0.625, 0.625, 0.2907], ["Ge", 0.875, 0.875, 0.2907], ["Ge", 0.0, 0.0, 0.2491], ["Ge", 0.25, 0.25, 0.2491], ["Ge", 0.0, 0.5, 0.2491], ["Ge", 0.25, 0.75, 0.2491], ["Ge", 0.5, 0.0, 0.2491], ["Ge", 0.75, 0.25, 0.2491], ["Ge", 0.5, 0.5, 0.2491], ["Ge", 0.75, 0.75, 0.2491], ["Ge", 0.125, 0.375, 0.2076], ["Ge", 0.375, 0.125, 0.2076], ["Ge", 0.125, 0.875, 0.2076], ["Ge", 0.375, 0.625, 0.2076], ["Ge", 0.625, 0.375, 0.2076], ["Ge", 0.875, 0.125, 0.2076], ["Ge", 0.625, 0.875, 0.2076], ["Ge", 0.875, 0.625, 0.2076], ["Ge", 0.0, 0.25, 0.1661], ["Ge", 0.25, 0.0, 0.1661], ["Ge", 0.0, 0.75, 0.1661], ["Ge", 0.25, 0.5, 0.1661], ["Ge", 0.5, 0.25, 0.1661], ["Ge", 0.75, 0.0, 0.1661], ["Ge", 0.5, 0.75, 0.1661], ["Ge", 0.75, 0.5, 0.1661], ["Ge", 0.125, 0.125, 0.1246], ["Ge", 0.375, 0.375, 0.1246], ["Ge", 0.125, 0.625, 0.1246], ["Ge", 0.375, 0.875, 0.1246], ["Ge", 0.625, 0.125, 0.1246], ["Ge", 0.875, 0.375, 0.1246], ["Ge", 0.625, 0.625, 0.1246], ["Ge", 0.875, 0.875, 0.1246], ["Ge", 0.0024, 0.9986, 0.0808], ["Ge", 0.2529, 0.2458, 0.081], ["Ge", 0.9984, 0.5036, 0.0822], ["Ge", 0.2493, 0.7511, 0.0824], ["Ge", 0.5039, 0.9937, 0.0812], ["Ge", 0.7493, 0.2514, 0.0819], ["Ge", 0.5028, 0.4983, 0.0809], ["Ge", 0.7512, 0.7489, 0.0791], ["Ge", 0.1212, 0.3743, 0.0422], ["Ge", 0.3786, 0.1154, 0.0387], ["Ge", 0.1273, 0.8719, 0.0377], ["Ge", 0.3742, 0.6262, 0.0413], ["Ge", 0.6292, 0.3761, 0.0372], ["Ge", 0.8738, 0.125, 0.0407], ["Ge", 0.6204, 0.8667, 0.0351], ["Ge", 0.8858, 0.6309, 0.0358], ["Ge", 0.9811, 0.2709, 0.9998], ["Ge", 0.2682, 0.9762, 0.995], ["Ge", 0.0327, 0.7356, 0.9897], ["Ge", 0.2351, 0.5117, 0.0027], ["Ge", 0.5209, 0.2237, 0.9976], ["Ge", 0.7402, 0.0125, 0.9982], ["Ge", 0.4715, 0.7541, 0.9928], ["Ge", 0.7755, 0.489, 0.9957], ["O", 0.6692, 0.3213, 0.9025], ["O", 0.6848, 0.1386, 0.8322], ["O", 0.8011, 0.7151, 0.7807], ["O", 0.0389, 0.7182, 0.8028], ["Nd", 0.9042, 0.5466, 0.8098], ["O", 0.3616, 0.9691, 0.6136], ["Nd", 0.2615, 0.3462, 0.6641], ["O", 0.7254, 0.5491, 0.9514], ["O", 0.8594, 0.2274, 0.7502], ["O", 0.0136, 0.7982, 0.9428], ["Nd", 0.9981, 0.0303, 0.9261], ["O", 0.2986, 0.4346, 0.5192], ["O", 0.8163, 0.8152, 0.8689], ["O", 0.9784, 0.4838, 0.4689], ["Nd", 0.9626, 0.8367, 0.7489], ["Nd", 0.0517, 0.3209, 0.7447], ["Nd", 0.9349, 0.5308, 0.6734], ["O", 0.0322, 0.8132, 0.5622], ["Nd", 0.6743, 0.6728, 0.7287], ["O", 0.3053, 0.8091, 0.4526], ["O", 0.6447, 0.133, 0.9821], ["O", 0.4918, 0.0651, 0.8747], ["In", 0.4348, 0.8668, 0.7518], ["O", 0.794, 0.566, 0.5328], ["O", 0.5598, 0.7945, 0.8661], ["Nd", 0.6813, 0.6714, 0.5812], ["O", 0.5994, 0.5378, 0.8691], ["Nd", 0.6361, 0.3553, 0.8367], ["O", 0.8811, 0.3784, 0.9769], ["O", 0.3851, 0.34, 0.6079], ["O", 0.3488, 0.5105, 0.7948], ["O", 0.5512, 0.1065, 0.569], ["Nd", 0.5965, 0.3704, 0.6498], ["O", 0.2978, 0.7506, 0.736], ["O", 0.8824, 0.6394, 0.6131], ["O", 0.2213, 0.0316, 0.9489], ["O", 0.5028, 0.9622, 0.4631], ["Nd", 0.1863, 0.0029, 0.6869], ["O", 0.1262, 0.3729, 0.8929], ["O", 0.9348, 0.0337, 0.5996], ["O", 0.4033, 0.1794, 0.5031], ["Nd", 0.4127, 0.9012, 0.9013], ["Nd", 0.6967, 0.8584, 0.8152], ["O", 0.7298, 0.4886, 0.686], ["O", 0.5839, 0.9222, 0.9334], ["Nd", 0.2542, 0.2399, 0.929], ["O", 0.045, 0.3518, 0.6682], ["O", 0.1154, 0.1823, 0.5501], ["O", 0.7893, 0.1531, 0.5396], ["O", 0.8119, 0.9813, 0.9534], ["In", 0.5057, 0.094, 0.8144], ["O", 0.3621, 0.86, 0.9752], ["Nd", 0.8911, 0.1446, 0.8215], ["O", 0.2132, 0.4954, 0.714], ["O", 0.5745, 0.0224, 0.7573], ["O", 0.129, 0.964, 0.752], ["O", 0.2347, 0.9729, 0.5363], ["Nd", 0.4956, 0.7373, 0.476], ["Nd", 0.6621, 0.1135, 0.9087], ["O", 0.3438, 0.2334, 0.7127], ["O", 0.0982, 0.2021, 0.7975], ["O", 0.6172, 0.4842, 0.5936], ["O", 0.9799, 0.3917, 0.5623], ["Nd", 0.1912, 0.6154, 0.7703], ["Nd", 0.7738, 0.0494, 0.7188], ["Nd", 0.3888, 0.5297, 0.5762], ["Nd", 0.9304, 0.8462, 0.6435], ["In", 0.4921, 0.1221, 0.7119], ["O", 0.093, 0.4505, 0.7957], ["O", 0.1397, 0.6283, 0.4348], ["O", 0.7814, 0.2737, 0.6195], ["In", 0.4377, 0.3596, 0.4916], ["O", 0.4497, 0.2663, 0.8025], ["O", 0.5139, 0.6746, 0.5343], ["O", 0.0585, 0.0044, 0.465], ["O", 0.1357, 0.616, 0.977], ["O", 0.7712, 0.845, 0.7038], ["Nd", 0.9121, 0.3699, 0.9022], ["O", 0.4987, 0.6802, 0.9481], ["O", 0.7033, 0.8607, 0.6079], ["O", 0.2962, 0.449, 0.96], ["O", 0.3923, 0.9688, 0.7009], ["O", 0.5125, 0.7447, 0.6949], ["O", 0.9792, 0.5687, 0.8763], ["Nd", 0.5313, 0.4609, 0.9284], ["Nd", 0.0019, 0.6117, 0.5603], ["Nd", 0.2429, 0.3416, 0.8337], ["O", 0.5487, 0.7484, 0.7802], ["O", 0.1942, 0.2234, 0.4554], ["O", 0.8424, 0.979, 0.7808], ["Nd", 0.7436, 0.5017, 0.4726], ["O", 0.0387, 0.9783, 0.86], ["Nd", 0.6134, 0.1305, 0.5068], ["O", 0.4424, 0.4737, 0.6807], ["O", 0.2527, 0.1675, 0.8676], ["O", 0.3624, 0.4637, 0.8809], ["O", 0.7966, 0.3202, 0.4472], ["Nd", 0.0096, 0.2246, 0.6135], ["O", 0.197, 0.6021, 0.5833], ["O", 0.6939, 0.7054, 0.4518], ["O", 0.6146, 0.3482, 0.5074], ["O", 0.0447, 0.2206, 0.9555], ["O", 0.4641, 0.2555, 0.9507], ["O", 0.52, 0.5243, 0.4565], ["O", 0.3814, 0.3635, 0.4291], ["Nd", 0.2419, 0.819, 0.5882], ["Nd", 0.3358, 0.6527, 0.6795], ["Nd", 0.4504, 0.6387, 0.8392], ["O", 0.8819, 0.1613, 0.8915], ["Nd", 0.771, 0.3612, 0.5601], ["O", 0.6148, 0.0732, 0.6656], ["Nd", 0.6911, 0.7609, 0.9195], ["O", 0.414, 0.7078, 0.616], ["O", 0.8449, 0.3596, 0.8352], ["O", 0.9603, 0.0027, 0.6868], ["Nd", 0.0094, 0.9999, 0.5379], ["Nd", 0.3403, 0.1382, 0.5806], ["O", 0.1457, 0.8489, 0.6455], ["O", 0.8693, 0.8769, 0.4362], ["O", 0.3804, 0.9588, 0.8032], ["O", 0.6032, 0.2758, 0.715], ["In", 0.752, 0.3717, 0.7371], ["Nd", 0.1993, 0.5624, 0.9075], ["Nd", 0.0148, 0.7729, 0.8689], ["Nd", 0.2784, 0.0278, 0.477], ["Nd", 0.1888, 0.0255, 0.814], ["Nd", 0.4455, 0.3973, 0.7485], ["O", 0.1942, 0.1647, 0.6357], ["O", 0.6394, 0.4674, 0.7733], ["O", 0.9113, 0.4735, 0.7417], ["O", 0.2741, 0.7218, 0.8711], ["Nd", 0.7244, 0.0725, 0.6035], ["O", 0.989, 0.7082, 0.6949], ["Nd", 0.1144, 0.3408, 0.5113], ["Nd", 0.5193, 0.8873, 0.6471], ["O", 0.6336, 0.1338, 0.4303]]}, "structure_after_r2scan": {"lattice_angstrom": [[11.361, 0.0, 0.0], [0.0, 11.361, 0.0], [0.0, 0.0, 34.201]], "sites_fractional": [["Ge", 0.986, 0.971, 0.425], ["Ge", 0.2585, 0.2635, 0.4148], ["Ge", 0.0312, 0.5215, 0.4261], ["Ge", 0.234, 0.7385, 0.4166], ["Ge", 0.5337, 0.019, 0.4199], ["Ge", 0.7347, 0.2406, 0.414], ["Ge", 0.4742, 0.4775, 0.4112], ["Ge", 0.7704, 0.7706, 0.4164], ["Ge", 0.1229, 0.3834, 0.3767], ["Ge", 0.3765, 0.1182, 0.3779], ["Ge", 0.1184, 0.8732, 0.3764], ["Ge", 0.369, 0.6275, 0.3738], ["Ge", 0.6213, 0.3704, 0.3717], ["Ge", 0.8821, 0.1204, 0.3801], ["Ge", 0.6329, 0.8794, 0.3747], ["Ge", 0.8827, 0.6213, 0.3798], ["Ge", 0.9999, 0.2497, 0.3351], ["Ge", 0.2482, 0.997, 0.3343], ["Ge", 0.9983, 0.7467, 0.3335], ["Ge", 0.248, 0.5, 0.332], ["Ge", 0.4945, 0.2449, 0.3322], ["Ge", 0.7568, 0.0052, 0.3332], ["Ge", 0.5019, 0.7518, 0.3336], ["Ge", 0.7527, 0.5022, 0.3341], ["Ge", 0.125, 0.125, 0.2907], ["Ge", 0.375, 0.375, 0.2907], ["Ge", 0.125, 0.625, 0.2907], ["Ge", 0.375, 0.875, 0.2907], ["Ge", 0.625, 0.125, 0.2907], ["Ge", 0.875, 0.375, 0.2907], ["Ge", 0.625, 0.625, 0.2907], ["Ge", 0.875, 0.875, 0.2907], ["Ge", 0.0, 0.0, 0.2491], ["Ge", 0.25, 0.25, 0.2491], ["Ge", 0.0, 0.5, 0.2491], ["Ge", 0.25, 0.75, 0.2491], ["Ge", 0.5, 0.0, 0.2491], ["Ge", 0.75, 0.25, 0.2491], ["Ge", 0.5, 0.5, 0.2491], ["Ge", 0.75, 0.75, 0.2491], ["Ge", 0.125, 0.375, 0.2076], ["Ge", 0.375, 0.125, 0.2076], ["Ge", 0.125, 0.875, 0.2076], ["Ge", 0.375, 0.625, 0.2076], ["Ge", 0.625, 0.375, 0.2076], ["Ge", 0.875, 0.125, 0.2076], ["Ge", 0.625, 0.875, 0.2076], ["Ge", 0.875, 0.625, 0.2076], ["Ge", 0.0, 0.25, 0.1661], ["Ge", 0.25, 0.0, 0.1661], ["Ge", 0.0, 0.75, 0.1661], ["Ge", 0.25, 0.5, 0.1661], ["Ge", 0.5, 0.25, 0.1661], ["Ge", 0.75, 0.0, 0.1661], ["Ge", 0.5, 0.75, 0.1661], ["Ge", 0.75, 0.5, 0.1661], ["Ge", 0.125, 0.125, 0.1246], ["Ge", 0.375, 0.375, 0.1246], ["Ge", 0.125, 0.625, 0.1246], ["Ge", 0.375, 0.875, 0.1246], ["Ge", 0.625, 0.125, 0.1246], ["Ge", 0.875, 0.375, 0.1246], ["Ge", 0.625, 0.625, 0.1246], ["Ge", 0.875, 0.875, 0.1246], ["Ge", 1.0, 0.0009, 0.0807], ["Ge", 0.2498, 0.2485, 0.0814], ["Ge", 0.9979, 0.5047, 0.0823], ["Ge", 0.2518, 0.7491, 0.0822], ["Ge", 0.5032, 0.9939, 0.0821], ["Ge", 0.7483, 0.2523, 0.0826], ["Ge", 0.4978, 0.5034, 0.0805], ["Ge", 0.7513, 0.7498, 0.0796], ["Ge", 0.1235, 0.3808, 0.0414], ["Ge", 0.3743, 0.1146, 0.0407], ["Ge", 0.1269, 0.8721, 0.039], ["Ge", 0.3843, 0.6408, 0.0378], ["Ge", 0.6246, 0.3745, 0.0387], ["Ge", 0.8721, 0.1299, 0.04], ["Ge", 0.6211, 0.8688, 0.0358], ["Ge", 0.8833, 0.6309, 0.0356], ["Ge", 0.98, 0.2778, 0.9993], ["Ge", 0.2641, 0.979, 0.9959], ["Ge", 0.0319, 0.7402, 0.9896], ["Ge", 0.2378, 0.5223, 0.0023], ["Ge", 0.5135, 0.2226, 1.0], ["Ge", 0.7334, 0.0187, 0.998], ["Ge", 0.4878, 0.7801, 0.9821], ["Ge", 0.7681, 0.4868, 0.9972], ["O", 0.6452, 0.3185, 0.9059], ["O", 0.6786, 0.1569, 0.8359], ["O", 0.7963, 0.7006, 0.7873], ["O", 0.0386, 0.7152, 0.8041], ["Nd", 0.9098, 0.543, 0.8102], ["O", 0.348, 0.9604, 0.6204], ["Nd", 0.2572, 0.3366, 0.6689], ["O", 0.7038, 0.5471, 0.9558], ["O", 0.8541, 0.226, 0.7537], ["O", 0.0081, 0.8096, 0.9444], ["Nd", 0.9969, 0.0331, 0.9265], ["O", 0.2923, 0.4278, 0.5243], ["O", 0.8036, 0.8083, 0.8695], ["O", 0.9949, 0.4717, 0.4731], ["Nd", 0.951, 0.833, 0.7499], ["Nd", 0.0452, 0.3239, 0.7463], ["Nd", 0.9174, 0.5226, 0.6747], ["O", 0.0265, 0.8086, 0.5709], ["Nd", 0.6684, 0.6664, 0.7331], ["O", 0.3079, 0.8089, 0.4557], ["O", 0.6261, 0.1262, 0.9807], ["O", 0.5072, 0.05, 0.88], ["In", 0.4244, 0.8663, 0.7577], ["O", 0.7903, 0.5596, 0.536], ["O", 0.5487, 0.7944, 0.8651], ["Nd", 0.678, 0.6642, 0.5834], ["O", 0.5978, 0.5483, 0.8744], ["Nd", 0.6321, 0.3623, 0.8399], ["O", 0.8776, 0.3835, 0.9767], ["O", 0.3802, 0.3353, 0.613], ["O", 0.3419, 0.5064, 0.7968], ["O", 0.5407, 0.0894, 0.5748], ["Nd", 0.5879, 0.3678, 0.6528], ["O", 0.2983, 0.7433, 0.739], ["O", 0.8761, 0.629, 0.6151], ["O", 0.204, 0.0453, 0.9539], ["O", 0.4989, 0.9626, 0.4677], ["Nd", 0.1859, 0.989, 0.6886], ["O", 0.1284, 0.3696, 0.8921], ["O", 0.9294, 0.0345, 0.6023], ["O", 0.3929, 0.1731, 0.5102], ["Nd", 0.407, 0.8895, 0.8979], ["Nd", 0.6934, 0.853, 0.8125], ["O", 0.7197, 0.4858, 0.6893], ["O", 0.5739, 0.8681, 0.946], ["Nd", 0.2491, 0.2403, 0.928], ["O", 0.0386, 0.3484, 0.6714], ["O", 0.1165, 0.1758, 0.5555], ["O", 0.7701, 0.1594, 0.5453], ["O", 0.8067, 0.0028, 0.9533], ["In", 0.4976, 0.0969, 0.8203], ["O", 0.3556, 0.8712, 0.9722], ["Nd", 0.8822, 0.1542, 0.8206], ["O", 0.2061, 0.4861, 0.7173], ["O", 0.5661, 0.0221, 0.7647], ["O", 0.1252, 0.956, 0.7526], ["O", 0.2306, 0.9621, 0.5413], ["Nd", 0.4954, 0.7372, 0.4784], ["Nd", 0.6751, 0.1248, 0.9072], ["O", 0.341, 0.2302, 0.7179], ["O", 0.0918, 0.2017, 0.7995], ["O", 0.6099, 0.4821, 0.5977], ["O", 0.9755, 0.3855, 0.5663], ["Nd", 0.1885, 0.6079, 0.771], ["Nd", 0.7673, 0.0439, 0.7233], ["Nd", 0.385, 0.5234, 0.5791], ["Nd", 0.9338, 0.8359, 0.6417], ["In", 0.4895, 0.1153, 0.7157], ["O", 0.0896, 0.4462, 0.7981], ["O", 0.1394, 0.6311, 0.4382], ["O", 0.771, 0.2699, 0.6239], ["In", 0.4253, 0.3512, 0.4946], ["O", 0.4461, 0.2707, 0.8087], ["O", 0.5162, 0.6674, 0.5368], ["O", 0.0585, 0.9984, 0.4697], ["O", 0.134, 0.6222, 0.9763], ["O", 0.7458, 0.848, 0.7251], ["Nd", 0.9267, 0.3705, 0.9019], ["O", 0.4758, 0.6622, 0.9476], ["O", 0.6974, 0.8535, 0.6136], ["O", 0.288, 0.4533, 0.9595], ["O", 0.3887, 0.9637, 0.7055], ["O", 0.5154, 0.7355, 0.695], ["O", 0.9879, 0.5699, 0.8817], ["Nd", 0.5075, 0.456, 0.9301], ["Nd", 0.9956, 0.6037, 0.5636], ["Nd", 0.2414, 0.3372, 0.8337], ["O", 0.5384, 0.7406, 0.7829], ["O", 0.1986, 0.2183, 0.4596], ["O", 0.8448, 0.9802, 0.7874], ["Nd", 0.7209, 0.5009, 0.478], ["O", 0.0508, 0.969, 0.8658], ["Nd", 0.5986, 0.1314, 0.5132], ["O", 0.4354, 0.4641, 0.6854], ["O", 0.2584, 0.1624, 0.8683], ["O", 0.3599, 0.4568, 0.8814], ["O", 0.7864, 0.3299, 0.451], ["Nd", 0.0067, 0.2229, 0.6159], ["O", 0.1914, 0.5968, 0.5832], ["O", 0.6905, 0.7049, 0.4555], ["O", 0.6021, 0.3467, 0.5117], ["O", 0.0408, 0.2286, 0.9547], ["O", 0.4425, 0.2645, 0.9569], ["O", 0.5139, 0.5302, 0.4586], ["O", 0.3797, 0.3611, 0.4326], ["Nd", 0.2361, 0.8069, 0.5933], ["Nd", 0.3436, 0.644, 0.6832], ["Nd", 0.4459, 0.6323, 0.8393], ["O", 0.8831, 0.1652, 0.8908], ["Nd", 0.7651, 0.3576, 0.5647], ["O", 0.6155, 0.0597, 0.6703], ["Nd", 0.6739, 0.7143, 0.9103], ["O", 0.4015, 0.6982, 0.6189], ["O", 0.8381, 0.37, 0.8395], ["O", 0.9397, 0.9779, 0.6915], ["Nd", 0.021, 0.993, 0.5436], ["Nd", 0.3315, 0.1281, 0.5857], ["O", 0.1401, 0.8315, 0.6505], ["O", 0.8683, 0.8735, 0.4397], ["O", 0.3691, 0.9603, 0.8101], ["O", 0.5969, 0.27, 0.7176], ["In", 0.7432, 0.3677, 0.7396], ["Nd", 0.1978, 0.5621, 0.9066], ["Nd", 0.9953, 0.7738, 0.8678], ["Nd", 0.2764, 0.0223, 0.482], ["Nd", 0.1757, 0.024, 0.8146], ["Nd", 0.441, 0.3902, 0.7513], ["O", 0.1868, 0.1576, 0.6414], ["O", 0.6279, 0.4618, 0.776], ["O", 0.9026, 0.4698, 0.7445], ["O", 0.287, 0.7184, 0.8735], ["Nd", 0.72, 0.0687, 0.6072], ["O", 0.9476, 0.7036, 0.6964], ["Nd", 0.1135, 0.3361, 0.5155], ["Nd", 0.5137, 0.8823, 0.6498], ["O", 0.6311, 0.1356, 0.4372]]}, "definitions": "The barrier for holes is the channel's valence edge less the insulator's, and that for electrons is the insulator's conduction edge less the channel's. By our own rule, the glass's valence edge passes over one filled level for every 20 anions, which in oxides usually puts it 0.2 to 0.7 eV under the highest, and with nitrogen can put it further. Its conduction edge passes over up to as many empty levels that are spread over fewer than ten atoms.", "run_times": ["r²SCAN and HSE06 on the channel's crystal in our DFT code (8 atoms): 44 s on 16 vCPUs (Intel Xeon).", "melt, quench and vibrations of the glass with PET-MAD, 6 runs (95 atoms): 1,326 to 1,377 s each on 4 vCPUs (AMD EPYC).", "r²SCAN relaxation of the glass in our DFT code, 6 runs (95 atoms): 189 to 937 s each on 16 vCPUs (AMD EPYC).", "levels of the glass in our DFT code, once with HSE06 and twice with dielectric-dependent PBE0, 6 runs (95 atoms): 258 to 744 s each on 16 vCPUs (AMD EPYC, Intel Xeon).", "melt and quench of the insulator on the channel with PET-MAD, 10 runs (224 atoms): 914 to 1,237 s each on 16 vCPUs (AMD EPYC, Intel Xeon).", "r²SCAN relaxation of the stack in our DFT code, 10 runs (224 atoms): 381 to 754 s each on 16 vCPUs (AMD EPYC, Intel Xeon)."]}